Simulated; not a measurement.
{"formula": "Ca3V2O8", "space_group": "C2/m", "property": "Seebeck coefficient against doping and temperature", "of": {"carriers": "holes"}, "method": {"name": "Boltzmann equation at a constant relaxation time, on r²SCAN's bands with spin–orbit coupling", "program": "The DFT code and BoltzTraP2 26.3.1", "known_error": "In our only tests with gaps over 1 eV in r²SCAN, on three oxides and TiCoSb, whose gaps reach 2.2 eV, it fell short of all 14 measured coefficients, typically by a third."}, "notes": ["BoltzTraP2 interpolated the bands from 132 k-points that symmetry leaves distinct, and misses further points near the edges by about 1 meV.", "Each mass is that of one parabolic band with as many holes and the same conductivity or Seebeck coefficient.", "The values without an axis are for grains of all orientations side by side. In so low a symmetry the axes are the conductivity's principal ones, which are found anew at each doping and temperature.", "While one sign of carrier conducts, the coefficient depends on how the relaxation time changes with energy, and not on its length. The second set of values has scattering in proportion to the density of states, which in doped crystals missed measurements by more, nearly always falling short, and sometimes had the wrong sign.", "Doping only moves the Fermi level in the static crystal's bands, which is crude at 10²¹ per cm³. Phonon drag and polarons are left out, and whether the crystal can be so doped or so heated isn't calculated.", "The remaining notes are on the crystal's structure and ground state.", "In our tests on thirteen oxides of pentavalent V, the gap in r²SCAN was from 13% narrower than the measured one to 30% wider, and more often wider."], "caution": "Some of these results are doubtful; see the notes after them.", "values": {"net_doping_per_cm3": [1e+18, 1e+19, 1e+20, 1e+21], "seebeck_coefficient_microvolt_per_K": {"300 K": [689, 491, 295, 122], "600 K": [786, 587, 390, 202], "900 K": [840, 642, 444, 250]}, "seebeck_coefficient_with_scattering_by_density_of_states_microvolt_per_K": {"300 K": [634, 436, 240, 63], "600 K": [721, 522, 325, 135], "900 K": [778, 579, 381, 188]}, "seebeck_coefficient_by_axis_microvolt_per_K": {"best conducting": {"300 K": [685, 487, 290, 113], "600 K": [769, 571, 373, 182], "900 K": [832, 634, 436, 242]}, "second": {"300 K": [687, 489, 293, 119], "600 K": [781, 582, 385, 196], "900 K": [820, 622, 424, 230]}, "third": {"300 K": [738, 540, 347, 198], "600 K": [875, 677, 480, 287], "900 K": [915, 717, 519, 320]}}, "conductivity_over_relaxation_time_1e18_per_ohm_m_s": {"300 K": [0.0087, 0.086, 0.85, 7.0], "600 K": [0.0059, 0.059, 0.58, 5.2], "900 K": [0.0043, 0.043, 0.43, 4.0]}, "conductivity_over_relaxation_time_by_axis_1e18_per_ohm_m_s": {"best conducting": {"300 K": [0.013, 0.13, 1.3, 10], "600 K": [0.0081, 0.081, 0.8, 6.9], "900 K": [0.0055, 0.055, 0.54, 5.0]}, "second": {"300 K": [0.012, 0.12, 1.1, 9.4], "600 K": [0.0077, 0.077, 0.76, 6.8], "900 K": [0.0054, 0.054, 0.53, 4.9]}, "third": {"300 K": [0.0015, 0.015, 0.15, 1.5], "600 K": [0.0019, 0.019, 0.19, 2.0], "900 K": [0.002, 0.02, 0.2, 2.1]}}, "fermi_level_below_the_valence_band_top_eV": {"300 K": [-0.15, -0.09, -0.03, 0.05], "600 K": [-0.36, -0.24, -0.12, 0.01], "900 K": [-0.6, -0.42, -0.24, -0.05]}, "conductivity_mass_in_electron_masses": {"300 K": [3.3, 3.3, 3.3, 4.0], "600 K": [4.8, 4.8, 4.8, 5.4], "900 K": [6.5, 6.5, 6.6, 7.1]}, "seebeck_mass_in_electron_masses": {"300 K": [4.5, 4.5, 4.5, 4.6], "600 K": [4.8, 4.8, 4.8, 4.9], "900 K": [4.9, 4.9, 4.9, 4.9]}, "highest_power_factor_over_relaxation_time_1e10_W_per_m_K2_s": {"300 K": 11, "600 K": 21, "900 K": 25}, "doping_at_that_power_factor_per_cm3": {"300 K": 6e+20, "600 K": 1e+21, "900 K": 1e+21}, "seebeck_coefficient_at_that_power_factor_microvolt_per_K": {"300 K": 154, "600 K": 202, "900 K": 250}, "gap_of_these_bands_eV": 3.88}, "structure": {"cell": {"a": 9.819, "b": 5.498, "c": 6.838, "beta": 114.37}, "sites": [["Ca", "2a", 0, 0, 0], ["Ca", "4i", 0.1763, 0, 0.5851], ["V", "4i", 0.3943, 0, 0.2079], ["O", "4i", 0.2577, 0, 0.3055], ["O", "4i", 0.3177, 0, 0.9387], ["O", "8j", -0.0013, 0.2407, 0.2947]], "relaxed_in": "r²SCAN", "starting_structure": "a calculated one from the Materials Project"}, "ground_state": {"method": "r²SCAN", "program": "dft", "energy_above_hull_meV_per_atom": 0, "magnetic_order": "none"}, "notes_on_the_results": {"notes": ["The bands have a gap of 3.88 eV, against a gap of 3.88 eV without spin–orbit coupling.", "Within 0.3 eV of their top, the valence bands have maxima at the zone-boundary point k = (0, 0, 0.5) (one valley), at the zone-boundary point k = (0, 0, 0.5) (one valley, 0.15 eV lower), at the zone-boundary point k = (0, 0, 0.5) (one valley, 0.20 eV lower), at the zone-boundary point k = (0.5, 0.5, −0.5) (2 valleys, 0.21 eV lower) and further off at other points. Here k is in the reciprocal axes of the conventional cell. Valleys with a barrier of under 15 meV between them count as one.", "The highest power factor is sought among the dopings of 10¹⁷ to 10²¹ per cm³ that give the coefficient the carriers' own sign, and leave the Fermi level within 0.5 eV of the gap. At 600 and 900 K it is still rising at one of those limits."]}, "run_times": {"this_property": ["r²SCAN+SOC single point with band energies, 2 runs (13 atoms, 60 k-points): 69 s (bands at 100 k-points) and 2.3 min (bands at 72 k-points) on 16 vCPUs (Intel Xeon).", "BoltzTraP2, band interpolation and Boltzmann transport (13 atoms, 12 bands, 132 irreducible k-points): 7 s on 4 vCPUs (AMD EPYC).", "BoltzTraP2, band interpolation and search for valleys (13 atoms, 12 bands, 132 irreducible k-points): 3 s on 4 vCPUs (AMD EPYC).", "Together these used 56 vCPU-minutes."]}}